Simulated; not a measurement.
{"material": "amorphous SiO₂/largely crystalline HfO₂ with an oxide layer of 75% P and 25% Pr", "family": "dipole layers between amorphous silica and largely crystalline hafnia", "design": {"dopant": "P", "codopant": "Pr", "share": 25}, "added_cations_1e14_per_cm2": {"P": 5.44, "Pr": 1.81}, "method": "Learned potentials made this structure. NEP89 quenched the two films, and PET-MAD relaxed them, and then, with every mass set to 25 u, melted the middle of the stack at 5000 K, held it at 3200 K for 4.5 ps, cooled it to 1400 K in 9 ps and then to 100 K, and relaxed it. r²SCAN in our DFT code at 500 eV (PAW, Γ point, dipole correction) then relaxed it for up to 12 steps, towards 0.12 eV/Å. Atoms tagged 0 stayed where the potentials put them, and those tagged 2 moved as one body. The undoped stacks' and crystalline oxides' values were calculated beforehand in our DFT code, with the same PAW files. A threshold shift is the vacuum step of a blank, which is the same stack with a layer of HfO₂, less this stack's. The learned potential is poor for open 4f shells, so it melted La in place of Pr, and only the DFT relaxation tells the two apart. There Pr is trivalent, with its 4f electrons held in the core, so their levels are left out of the gap. In trials with P alone, no chain of bonds joined the silica to the hafnia in 3 of 16 cells. The shift of such a cell is that of two separate faces with the oxide between them, and not of a bonded gate stack.", "check_against_measurements": "This method missed its check: for six elements, differences between mean shifts were 0.32 V off, where 0.25 was allowed and predicting no change gives 0.44. That supports a large change's direction, and not its size. The other quantities are unchecked. No measured shift was compared for P. No measured shift was compared for Pr.", "limits": "There is no silicon channel, gate metal or fixed charge, and the layer was put at the interface by hand. The potentials have no explicit long-range electrostatics. PET-MAD's energies favour large dipoles more than r²SCAN's do, so it probably exaggerates differences between layers. The slab's free faces can set its gap. The melt's height is fixed by an assumed volume for each oxide, which the added thickness mostly repeats.", "note": "This is one small glass. Its step scatters from glass to glass by 0.6 to 1.2 V, depending on the layer, so only the mean of many is a prediction. A state's shares are as our DFT code divides it among the atoms, and another division would give other shares.", "caution": "Some of these results are doubtful; see the notes after them.", "zero_of_the_shifts": "The blank only adds HfO₂ to HfO₂, which should shift nothing, yet its vacuum step lies 0.26 ± 0.05 V from that of the stack with no layer, for an unknown cause. So the zero of these shifts is unsure by about that much, and those from the blank were mostly more negative than the measured ones.", "threshold_shift_of_all_cells_V": {"mean": -0.481, "standard_error": 0.098, "cells": 127, "mean_from_the_stack_with_no_layer": -0.208}, "r2SCAN": {"vacuum_step_hafnia_less_silica_eV": -2.559, "slab_gap_eV": 3.897, "highest_filled_state_shares": {"O": 0.95, "Si": 0.03, "Hf": 0.0, "Pr": 0.01, "P": 0.0}, "lowest_empty_state_shares": {"O": 0.4, "Si": 0.0, "Hf": 0.6, "Pr": 0.0, "P": 0.0}, "threshold_shift_V": 0.615, "largest_force_left_eV_per_angstrom": 0.066, "dopants": {"P": {"effective_coordination_number": 3.91, "oxygen_bond_angstrom": 1.539, "share_of_its_oxygens_on_Si": 0.04, "share_of_its_oxygens_on_Hf": 0.7}, "Pr": {"effective_coordination_number": 5.75, "oxygen_bond_angstrom": 2.429, "share_of_its_oxygens_on_Si": 0.08, "share_of_its_oxygens_on_Hf": 0.5}}, "Si_O_Si_bridges": 47, "oxygens_on_one_Si": 2, "O_O_bonds": 0}, "structure_from_the_learned_potentials": {"cell_angstrom": [10.5, 10.5, 30.0], "elements": "O O O O O Si Si O Si Si Si Si O O O O O O Si O O O Si O Si Si O Si Si O O O O O O Si O O O O Si O O O O Si Si Si O O O Si Si Si O O O O O O O Si O O O Si O O Si Si O O Hf Hf O Hf Hf O Hf O O O O O Hf O O O O Hf O O Hf Hf Hf Hf Hf O Hf O O Hf Hf O O O O O O O O Hf O O Hf O Hf O O O O O Hf O O Hf O O O O O Hf O O O O Hf O Hf O O O Hf O Pr O O O O O P P P O O Pr O O O P P O P O O O O O O O", "tags": "11100010101011010011110001001100010111001110101101010011110111000111000021212112221112111112212111112221211122222222222121111112212221112112122211111111111111111111111111", "positions_angstrom": [[5.152, 0.662, 11.896], [1.476, 7.728, 9.914], [9.595, 8.69, 12.449], [3.056, 2.138, 5.198], [9.836, 2.84, 7.49], [6.588, 8.017, 8.447], [9.412, 7.152, 11.912], [6.633, 6.939, 7.243], [2.882, 8.232, 9.296], [5.746, 5.693, 6.755], [5.579, 3.628, 11.256], [9.728, 3.36, 5.936], [9.467, 9.723, 10.2], [2.517, 0.538, 11.157], [7.892, 8.933, 8.293], [1.509, 2.899, 11.623], [4.562, 0.267, 6.365], [6.863, 2.815, 7.43], [6.431, 6.69, 11.411], [4.09, 3.744, 11.911], [6.649, 2.736, 12.077], [6.503, 7.415, 9.947], [1.737, 2.535, 6.031], [1.404, 1.349, 7.108], [3.181, 6.99, 6.611], [0.213, 7.047, 9.173], [0.522, 5.616, 8.44], [4.098, 9.515, 7.232], [9.299, 10.141, 11.743], [3.565, 9.473, 12.998], [2.936, 9.624, 8.383], [5.341, 8.984, 8.121], [10.031, 4.957, 6.061], [8.715, 3.368, 16.795], [1.696, 6.51, 6.209], [1.136, 1.414, 11.082], [3.758, 8.326, 10.635], [2.64, 7.043, 12.829], [3.284, 7.019, 8.245], [5.412, 4.876, 8.116], [3.613, 0.493, 12.382], [0.6, 1.611, 9.58], [6.112, 5.136, 11.138], [1.871, 3.975, 6.8], [2.103, 4.544, 13.475], [6.883, 3.196, 5.836], [1.483, 6.055, 13.393], [2.726, 3.261, 12.639], [3.531, 8.483, 6.109], [3.144, 1.796, 13.32], [0.426, 2.668, 5.076], [3.806, 8.04, 12.239], [5.512, 3.273, 8.231], [0.095, 1.511, 8.063], [10.291, 8.23, 8.127], [7.864, 6.76, 12.185], [9.586, 6.87, 10.31], [0.074, 6.226, 12.603], [6.562, 4.777, 5.706], [6.484, 1.143, 14.158], [7.84, 0.288, 12.024], [9.326, 9.437, 8.643], [9.449, 0.382, 7.965], [4.343, 6.039, 6.03], [8.344, 2.953, 5.228], [6.564, 1.172, 12.575], [5.463, 2.922, 9.788], [5.285, 7.366, 12.368], [0.892, 5.282, 6.901], [4.426, 1.811, 5.989], [4.299, 2.592, 7.412], [5.72, 2.302, 5.14], [7.426, 1.757, 24.494], [0.481, 2.931, 20.729], [2.174, 0.614, 24.914], [0.283, 8.079, 20.79], [3.926, 1.764, 24.494], [5.671, 9.487, 21.258], [9.134, 0.097, 19.164], [2.17, 5.868, 24.922], [0.423, 3.017, 22.915], [9.174, 8.307, 24.863], [5.642, 6.989, 20.742], [2.102, 8.905, 21.276], [4.076, 3.217, 20.801], [5.678, 0.614, 24.917], [6.161, 6.121, 15.215], [7.685, 6.832, 19.028], [2.191, 4.016, 21.291], [7.584, 2.697, 20.724], [1.9, 2.913, 18.978], [0.421, 5.543, 23.107], [3.921, 7.018, 24.492], [2.289, 8.924, 18.266], [9.174, 9.675, 23.385], [5.919, 5.484, 19.454], [7.421, 8.12, 20.771], [5.692, 4.319, 21.28], [9.158, 5.564, 19.694], [9.301, 4.158, 21.276], [9.171, 5.866, 24.924], [0.423, 1.76, 24.495], [5.675, 9.678, 23.389], [7.375, 1.48, 19.01], [5.673, 5.87, 24.921], [3.93, 9.644, 19.388], [8.626, 9.526, 17.176], [4.178, 4.523, 19.233], [7.426, 0.292, 23.096], [5.673, 3.056, 24.869], [9.174, 3.052, 24.877], [2.173, 9.681, 23.385], [2.17, 8.309, 24.858], [0.422, 8.269, 22.905], [7.424, 7.014, 24.494], [0.422, 0.296, 23.099], [9.173, 4.424, 23.402], [7.433, 3.015, 22.916], [5.67, 8.31, 24.864], [5.747, 1.793, 20.968], [3.924, 8.27, 22.905], [0.994, 6.482, 14.944], [7.144, 7.345, 16.521], [0.475, 6.389, 19.636], [9.086, 0.285, 15.05], [5.696, 0.296, 19.573], [9.202, 9.434, 21.13], [7.428, 8.264, 22.907], [3.922, 5.542, 23.108], [5.768, 3.618, 15.779], [3.927, 0.296, 23.101], [5.673, 4.43, 23.399], [2.175, 3.055, 24.869], [9.371, 1.61, 20.631], [7.375, 9.567, 19.405], [10.114, 3.834, 18.905], [0.422, 7.016, 24.491], [3.016, 7.284, 19.249], [3.964, 8.228, 20.782], [9.172, 0.609, 24.915], [9.029, 6.895, 21.206], [7.425, 5.542, 23.108], [2.17, 4.428, 23.398], [3.925, 3.017, 22.912], [7.158, 1.685, 16.134], [3.958, 5.312, 16.322], [10.013, 1.549, 17.902], [7.479, 4.241, 19.474], [3.583, 9.071, 16.692], [1.732, 1.173, 20.532], [5.442, 5.048, 16.107], [0.284, 7.262, 16.082], [2.397, 1.47, 19.158], [9.517, 6.638, 16.62], [0.08, 8.781, 15.654], [2.228, 5.157, 17.969], [5.924, 8.886, 15.632], [1.388, 7.363, 17.143], [8.26, 8.31, 15.065], [10.031, 3.052, 17.468], [5.097, 9.201, 16.867], [5.484, 0.112, 17.418], [9.078, 9.446, 15.683], [10.488, 0.72, 12.008], [0.331, 9.253, 19.088], [2.106, 0.509, 18.051], [5.651, 8.089, 17.822], [3.932, 1.684, 19.35], [6.222, 5.49, 17.428], [0.737, 3.583, 16.733]]}, "structure_after_r2SCAN": {"cell_angstrom": [10.5, 10.5, 30.0], "elements": "O O O O O Si Si O Si Si Si Si O O O O O O Si O O O Si O Si Si O Si Si O O O O O O Si O O O O Si O O O O Si Si Si O O O Si Si Si O O O O O O O Si O O O Si O O Si Si O O Hf Hf O Hf Hf O Hf O O O O O Hf O O O O Hf O O Hf Hf Hf Hf Hf O Hf O O Hf Hf O O O O O O O O Hf O O Hf O Hf O O O O O Hf O O Hf O O O O O Hf O O O O Hf O Hf O O O Hf O Pr O O O O O P P P O O Pr O O O P P O P O O O O O O O", "tags": "11100010101011010011110001001100010111001110101101010011110111000111000021212112221112111112212111112221211122222222222121111112212221112112122211111111111111111111111111", "positions_angstrom": [[5.284, 0.571, 11.996], [1.49, 7.746, 9.909], [9.706, 8.654, 12.419], [3.056, 2.138, 5.198], [9.836, 2.84, 7.49], [6.588, 8.017, 8.447], [9.493, 7.112, 11.926], [6.633, 6.939, 7.243], [2.897, 8.232, 9.288], [5.746, 5.693, 6.755], [5.693, 3.575, 11.251], [9.728, 3.36, 5.936], [9.597, 9.652, 10.151], [2.652, 0.492, 11.115], [7.892, 8.933, 8.293], [1.638, 2.831, 11.571], [4.562, 0.267, 6.365], [6.863, 2.815, 7.43], [6.514, 6.649, 11.397], [4.213, 3.675, 11.915], [6.748, 2.666, 12.075], [6.547, 7.386, 9.941], [1.737, 2.535, 6.031], [1.404, 1.349, 7.108], [3.181, 6.99, 6.611], [0.234, 7.046, 9.168], [0.522, 5.616, 8.44], [4.098, 9.515, 7.232], [9.428, 10.087, 11.681], [3.62, 9.396, 12.975], [2.936, 9.624, 8.383], [5.341, 8.984, 8.121], [10.031, 4.957, 6.061], [9.531, 2.859, 16.862], [1.696, 6.51, 6.209], [1.254, 1.352, 11.035], [3.822, 8.297, 10.595], [2.724, 6.956, 12.716], [3.284, 7.019, 8.245], [5.412, 4.876, 8.116], [3.715, 0.421, 12.374], [0.651, 1.577, 9.565], [6.234, 5.083, 11.146], [1.871, 3.975, 6.8], [2.206, 4.452, 13.409], [6.883, 3.196, 5.836], [1.61, 5.958, 13.312], [2.842, 3.174, 12.598], [3.531, 8.483, 6.109], [3.239, 1.721, 13.304], [0.426, 2.668, 5.076], [3.881, 7.984, 12.184], [5.512, 3.273, 8.231], [0.095, 1.511, 8.063], [10.29, 8.19, 8.091], [7.935, 6.751, 12.193], [9.649, 6.818, 10.333], [0.144, 6.181, 12.654], [6.562, 4.777, 5.706], [6.884, 0.997, 14.151], [7.968, 0.244, 11.904], [9.344, 9.416, 8.601], [9.449, 0.382, 7.965], [4.343, 6.039, 6.03], [8.344, 2.953, 5.228], [6.735, 1.1, 12.574], [5.525, 2.894, 9.783], [5.354, 7.311, 12.346], [0.892, 5.282, 6.901], [4.426, 1.811, 5.989], [4.299, 2.592, 7.412], [5.72, 2.302, 5.14], [8.289, 1.248, 24.548], [1.316, 2.467, 20.766], [3.036, 0.104, 24.967], [1.148, 7.633, 20.816], [4.789, 1.255, 24.547], [6.507, 9.024, 21.307], [9.977, -0.316, 19.218], [3.034, 5.358, 24.975], [1.286, 2.508, 22.969], [10.036, 7.798, 24.916], [6.463, 6.535, 20.8], [2.958, 8.452, 21.342], [4.92, 2.766, 20.842], [6.541, 0.104, 24.97], [6.949, 5.785, 15.27], [8.501, 6.391, 19.17], [3.038, 3.539, 21.353], [8.414, 2.255, 20.767], [2.751, 2.488, 19.009], [1.284, 5.033, 23.16], [4.784, 6.508, 24.545], [3.142, 8.513, 18.25], [10.037, 9.166, 23.438], [6.766, 5.036, 19.518], [8.274, 7.666, 20.832], [6.56, 3.834, 21.332], [10.0, 5.125, 19.766], [10.15, 3.699, 21.334], [10.034, 5.356, 24.978], [1.286, 1.251, 24.548], [6.538, 9.169, 23.442], [8.223, 1.047, 19.076], [6.536, 5.36, 24.974], [4.768, 9.207, 19.421], [9.307, 9.298, 17.222], [5.011, 4.09, 19.298], [8.289, -0.217, 23.15], [6.536, 2.546, 24.922], [10.037, 2.543, 24.93], [3.036, 9.172, 23.439], [3.033, 7.799, 24.911], [1.286, 7.759, 22.958], [8.287, 6.505, 24.547], [1.286, -0.214, 23.152], [10.036, 3.915, 23.455], [8.296, 2.506, 22.969], [6.533, 7.8, 24.917], [6.585, 1.33, 21.017], [4.787, 7.76, 22.959], [1.33, 6.308, 14.918], [7.972, 7.018, 16.517], [1.327, 5.933, 19.647], [9.787, 0.023, 15.092], [6.546, -0.149, 19.62], [10.074, 8.966, 21.192], [8.291, 7.755, 22.96], [4.785, 5.032, 23.162], [6.584, 3.3, 15.903], [4.79, -0.214, 23.154], [6.536, 3.92, 23.452], [3.038, 2.546, 24.922], [10.205, 1.16, 20.705], [8.233, 9.136, 19.498], [10.931, 3.387, 18.972], [1.285, 6.507, 24.544], [3.835, 6.873, 19.255], [4.805, 7.783, 20.806], [10.035, 0.099, 24.968], [9.916, 6.447, 21.274], [8.288, 5.032, 23.161], [3.034, 3.919, 23.451], [4.788, 2.508, 22.965], [7.849, 1.317, 16.089], [4.759, 4.98, 16.412], [10.928, 1.122, 17.998], [8.323, 3.802, 19.517], [4.447, 8.687, 16.696], [2.539, 0.707, 20.526], [6.24, 4.728, 16.192], [0.944, 7.016, 16.206], [3.233, 1.04, 19.176], [10.19, 6.447, 16.855], [0.842, 8.589, 15.918], [3.054, 4.746, 18.043], [6.783, 8.608, 15.63], [2.176, 6.939, 17.113], [9.13, 8.011, 15.107], [10.862, 2.611, 17.525], [5.952, 8.872, 16.872], [6.302, -0.219, 17.45], [9.832, 9.202, 15.762], [10.624, 0.65, 11.977], [1.178, 8.812, 19.115], [2.978, 0.093, 18.049], [6.53, 7.778, 17.828], [4.764, 1.239, 19.408], [7.025, 5.191, 17.498], [1.542, 3.21, 16.799]]}, "notes_on_the_results": {"known_limit": "Where our DFT code holds a lanthanide's 4f shell in the core, it uses pslibrary's PAW files with an added f projector. That projector was set by agreement with VASP, so a repeat in VASP isn't wholly independent. "}, "run_times": ["melt and quench of 2 cells with the learned potential PET-MAD, 64 runs (170 atoms): 2,153 to 7,219 s each on 4 vCPUs (AMD EPYC, Intel Xeon).", "r²SCAN relaxation in our DFT code, 128 runs (170 atoms): 154 to 1,458 s each on 16 vCPUs (AMD EPYC, Intel Xeon).", "HSE06 single point in our DFT code, 4 runs (170 atoms): 589 to 889 s each on 16 vCPUs (AMD EPYC, Intel Xeon)."]}